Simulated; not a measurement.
{"formula": "LaGaO3", "space_group": "Pnma", "property": "relaxed structure and ground state", "method": {"name": "PBE", "program": "dft", "in_general": "The crystal is relaxed with density functional theory in a plane-wave PAW code, using PBE, a GGA functional, with spin. DFT starts from a learned potential's guess (PET-MAD or PET-OMat) where that lies near the starting structure, and from the starting structure too where the guess goes far. A few collinear magnetic orders are tried wherever a moment survives, and the relaxation keeps the starting symmetry unless such an order lowers it. All this is at 0 K, for perfectly ordered crystals, without zero-point energy, spin–orbit coupling, a Hubbard U or long-range dispersion forces."}, "structure": {"cell": {"a": 5.586, "b": 7.879, "c": 5.56}, "sites": [["La", "4c", 0.0329, 0.25, 0.4923], ["Ga", "4a", 0, 0, 0], ["O", "4c", -0.0151, 0.25, 0.9237], ["O", "8d", 0.2159, 0.5411, 0.7169]], "relaxed_in": "PBE", "starting_structure": "a measured one from the Crystallography Open Database", "before_relaxation": {"space_group": "Pnma", "cell": {"a": 5.49, "b": 7.771, "c": 5.523}, "sites": [["La", "4c", 0.0175, 0.25, 0.4964], ["Ga", "4a", 0, 0, 0], ["O", "4c", 0.005, 0.25, 0.9335], ["O", "8d", 0.219, 0.5371, 0.72]]}}, "values": {"volume_Å3_per_atom": 12.23, "density_g_per_cm3": 6.97, "formation_energy_eV_per_atom": -2.647, "band_gap_eV": 3.34, "least_direct_gap_eV": 3.44, "magnetic_order": "none"}, "measured": ["Measured at an unlisted temperature: a = 5.490 Å, b = 7.771 Å and c = 5.523 Å (Vasylechko et al., Materials Research Bulletin 35, 333, 2000; COD 1526869). The relaxed volume is 3.9% larger. In the measured cell, the relaxed fractional coordinates put every atom within 0.13 Å of its measured place."], "notes_on_the_results": {"notes": ["Relaxed LaGaO₃: space group Pnma, 20 atoms in the primitive cell, 12.23 Å³ per atom, 6.97 g/cm³", "Neighbours: La has 10 O at 2.41 to 3.17 Å [2 more O at 3.32 Å]. Ga has 6 O (2 at 2.01 and 4 at 2.02 Å) [GaO₆ octahedron]. O1 has 2 Ga at 2.02 Å (155° apart) and 4 La (2 at 2.41 to 2.57 and 2 at 3.10 to 3.17 Å). O2 has 2 Ga at 2.01 and 2.02 Å (156° apart) and 3 La (1 at 2.45, 1 at 2.65 and 1 at 2.80 Å). The shortest La–Ga distance is 3.27 Å, La–La 3.88 Å and Ga–Ga 3.94 Å.", "Formation energy: −2.647 eV per atom, from double hcp La (space group P6_3/mmc), α-Ga (space group Cmce) and O₂ molecules.", "Magnetism: no moments survive from a start with parallel spins.", "Band gap (PBE): 3.34 eV, indirect, from the zone-boundary point k = (0.5, 0, 0.5) to Γ. The least direct gap is 3.44 eV, at Γ. Here k is in the reciprocal axes of the conventional cell."]}, "run_times": {"this_calculation": ["PBE single point, 2 runs (20 atoms): 13 s (36 k-points, spin-polarised) and 14 s (150 k-points) on 4 vCPUs (Intel Xeon).", "PBE relaxation (20 atoms, 36 k-points, 8 steps): 52 s on 4 vCPUs (Intel Xeon).", "PBE single point with band energies, 2 runs (20 atoms, 36 k-points): 9 s (bands at 15 k-points) and 23 s (bands at 75 k-points) on 4 vCPUs (AMD EPYC).", "Together these used 7.4 vCPU-minutes."]}}